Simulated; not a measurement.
{"formula": "Ba8SrCa2", "space_group": "C2/m", "property": "magnetic ground state among collinear orders", "method": {"name": "r²SCAN", "program": "dft", "known_error": "On metals with no moment on V to Ni or in an f shell in our tests, it told rightly whether a magnet has a net moment or is an antiferromagnet in 4 of 7, gave moments to 7 of 18 that have no magnetic order, and made weak magnets' moments several times too large. Its competing phases and elements may have used any of our builds. Put on one zero, their energies agreed within 0.13 meV per atom in nine of ten, but about one magnetic run in fifty ended in another state."}, "notes": ["The moments are spins alone, and a site's is that within a sphere whose radius is about 0.4 of its atom's shortest bond.", "A label such as Ba1 counts that element's sites, in the structure's order."], "caution": "Some of these results are doubtful; see the notes after them.", "structure": {"cell": {"a": 26.018, "b": 4.813, "c": 11.261, "beta": 105.02}, "sites": [["Ba", "4i", 0.1077, 0, 0.4675], ["Ba", "4i", 0.186, 0, 0.8797], ["Ba", "4i", 0.3613, 0, 0.8299], ["Ba", "4i", 0.4618, 0, 0.2826], ["Sr", "2a", 0, 0, 0], ["Ca", "4i", 0.2597, 0, 0.3735]], "relaxed_in": "r²SCAN", "starting_structure": "a calculated one from the Alexandria database"}, "values": {"magnetic_order": "ferrimagnetic", "kind_of_order_is_decided_in_this_method": true, "net_moment_μB_per_formula_unit": 0.16, "magnetisation_T": 0.003, "site_moments_μB": {"Ba1": -0.05, "Ba2": -0.05, "Ba4": -0.04, "Sr": 0.07}, "spin_polarisation_at_fermi_level_percent": -6, "list_of_orders": [{"order": "weak moments", "energy_meV_per_magnetic_atom": 0}, {"order": "parallel spins", "energy_meV_per_magnetic_atom": 12.0}, {"order": "parallel spins on Ba1 with the smaller Ba1 and Ba3 opposed", "energy_meV_per_magnetic_atom": 30}, {"order": "no moments", "energy_meV_per_magnetic_atom": 108}]}, "ground_state": {"method": "r²SCAN", "program": "dft", "energy_above_hull_meV_per_atom": 4}, "notes_on_the_results": {"notes": ["By their coarse meshes of k-points, the list's energies can be several meV off.", "The polarisation is averaged over about 0.1 eV, and is negative since it favours the minority spin.", "Spins are parallel out to 4.81 Å, and opposed in all of the Ba1–Sr pairs at 5.28 Å and in all of the Ba2–Sr pairs at 5.35 Å. DFT often gives a metal weak moments that the real one lacks, so this one's may not be real.", "This is the lowest state found from 11 collinear starts. The list's distances and energies, per magnetic atom, are from rougher runs with fewer k-points, on the structure relaxed from parallel spins. With the two compared states relaxed and with the full k-points, the best other state whose large spins aren't parallel, which has no moments, lies 83 meV per magnetic atom higher. The list leaves out further states, from +36 up. The atoms that count as magnetic here are half of the Ba and all of the Sr."]}}